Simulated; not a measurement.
{"material": "amorphous Ta₅₀Hf₃₅Nb₁₅ oxide", "family": "amorphous high-κ oxides", "design": {"base": "Ta", "second": "Nb", "second_percent": 15, "third": "Hf", "third_percent": 35, "fourth": null, "fourth_percent": 0, "nitrogen": 0}, "nominal_atomic_percent": {"Hf": 10.53, "Nb": 4.51, "O": 69.92, "Ta": 15.04}, "method": "One cell of this glass, which learned potentials quenched from the melt and DFT then relaxed. One cell's values scatter about the glass's. Springs kept the hot anions from pairing. So fast a quench leaves more disorder than a real glass has, and the composition may really crystallise or unmix. VASP then calculated the cells in r²SCAN+rVV10 at one k-point, without spin. A cell counts as relaxed if no force is over 0.15 eV/Å. A learned potential proposes how the ions follow a strain or a field, and directions in which it slides are pinned. That can leave one cell's modulus a fifth too high. The moduli are Voigt's averages, an upper bound. Neighbours are counted within 1.32 times the cation's usual distance to its three nearest anions, and their means are over the cations. The mean bond length averages each kind of bond's median. The formation energy is from the elements' crystals and molecules, whose runs had their own cutoff and k-meshes, with no correction. The electrons' responses are plain r²SCAN's. The spectrum is of independent electrons on a finer mesh, with the empty bands raised by HSE06's shift. Tauc's line is fitted where α is 30,000 to 200,000 per cm, and no gap is given where it ends well below the cells' lowest transitions. The index is at 633 nm, from ε∞ in a finite field, with that spectrum's dispersion.", "check_against_measurements": {"summary": "Against measurements on dense films and bulk glasses of oxides and oxynitrides, this method's mean error, and its root-mean-square error in a change, were: density 1% low and 5% (45 cases); Young's modulus 18% low and 21% (29 cases); index 1% high and 3% (34 cases); dielectric constant κ 3% low and 37% (76 cases); Tauc gap 13% low and 23% (31 cases, and 1 with no value). Over amorphous materials of all sorts, they were 1% high and 2% for 50 bond lengths, and 1% high and 13% for 53 coordination numbers. No formation energy or thermal conductivity was compared.", "properties": {"density": {"bar": "met", "least_change_taken_as_resolved": "12%"}, "Young's modulus": {"bar": "missed, with an error in a change of 21% (23% among films), against a bar of 11% and 64% for predicting no change", "least_change_taken_as_resolved": "26%"}, "refractive index": {"bar": "missed, with an error in a change of 4.1% among films, against a bar of 3.5% and 19% for predicting no change", "least_change_taken_as_resolved": "7%"}, "dielectric constant κ": {"bar": "missed, with an error in a change of 37% (45% among films), against a bar of 15% and 90% for predicting no change", "least_change_taken_as_resolved": "57%"}, "Tauc gap": {"bar": "missed, with an error in a change of 23%, against a bar of 9% and 39% for predicting no change", "least_change_taken_as_resolved": "26%"}, "mean bond length": {"bar": "missed, with an error in a change of 2.7% among films, against a bar of 2% and 22% for predicting no change", "least_change_taken_as_resolved": "4%"}, "mean coordination number": {"bar": "missed, with an error in a change of 13% (15% among films), against a bar of 10% and 69% for predicting no change", "least_change_taken_as_resolved": "17%"}}}, "atoms_in_the_cell": {"Hf": 11, "Nb": 5, "O": 72, "Ta": 15}, "density_g_per_cm3": 7.922, "youngs_modulus_gpa": 115.592, "mean_coordination": 6.032, "mean_bond_length_angstrom": 2.025, "formation_energy_ev_per_atom": -3.232, "static_dielectric_constant": 18.898, "refractive_index": 2.156, "tauc_gap_ev": 4.337, "bulk_modulus_gpa": 83.632, "shear_modulus_gpa": 45.521, "electronic_dielectric_constant": 4.464, "hse06_gap_between_levels_at_gamma_ev": 4.664, "failures": [], "structure_from_the_learned_potential": {"cubic_cell_side_angstrom": 11.007, "positions_angstrom": {"Hf": [[9.122, 4.954, 7.465], [1.977, 8.632, 0.636], [8.486, 1.912, 9.037], [1.406, 6.412, 8.502], [2.602, 7.981, 3.61], [5.111, 6.932, 9.982], [0.054, 7.37, 5.794], [6.28, 7.281, 6.466], [3.116, 2.751, 0.269], [0.031, 10.185, 4.063], [5.233, 10.424, 4.762]], "Nb": [[4.161, 5.627, 2.137], [1.376, 3.086, 8.606], [8.897, 3.707, 3.871], [7.788, 9.836, 10.545], [8.824, 10.396, 6.589]], "O": [[8.183, 2.066, 3.017], [4.918, 3.036, 7.126], [4.916, 5.748, 6.576], [1.895, 1.495, 1.479], [8.065, 7.504, 1.657], [6.512, 2.251, 9.572], [1.94, 9.823, 8.406], [10.733, 2.999, 0.835], [9.364, 5.843, 9.397], [3.3, 10.603, 6.142], [10.355, 0.493, 2.349], [5.114, 7.91, 8.139], [9.686, 6.951, 4.398], [1.935, 1.884, 7.324], [1.424, 6.146, 4.444], [10.979, 5.705, 7.005], [0.897, 4.826, 9.831], [0.684, 10.268, 10.896], [4.539, 10.363, 8.49], [2.544, 7.04, 1.756], [3.179, 3.442, 9.339], [3.797, 9.687, 3.395], [9.236, 4.021, 5.641], [7.703, 10.923, 9.132], [1.312, 8.732, 4.95], [2.074, 3.036, 4.865], [8.283, 1.299, 7.057], [6.024, 0.644, 6.118], [6.714, 2.988, 1.26], [3.711, 8.515, 10.39], [4.608, 4.172, 0.42], [10.009, 9.164, 5.714], [5.068, 6.745, 1.023], [3.984, 1.115, 4.307], [2.463, 7.56, 7.14], [0.549, 0.362, 5.751], [5.58, 4.995, 9.12], [4.335, 1.907, 1.942], [3.209, 10.293, 0.996], [1.217, 9.114, 2.477], [7.081, 9.504, 3.861], [5.095, 4.209, 3.077], [9.67, 1.011, 10.452], [9.375, 9.325, 3.137], [10.065, 10.492, 8.093], [1.021, 7.742, 10.107], [10.314, 3.236, 8.63], [7.655, 3.538, 7.72], [6.81, 7.086, 4.556], [8.098, 5.069, 3.148], [2.198, 4.628, 7.44], [6.226, 0.591, 3.214], [3.377, 6.117, 9.177], [9.079, 0.249, 4.778], [9.874, 5.769, 0.836], [10.778, 3.892, 3.343], [6.981, 8.044, 10.141], [4.075, 6.569, 3.714], [1.33, 2.005, 10.133], [8.459, 3.552, 10.388], [4.021, 1.252, 10.459], [7.468, 9.221, 6.718], [1.671, 0.464, 3.718], [7.091, 5.654, 10.896], [7.911, 6.407, 7.113], [0.021, 7.972, 7.841], [9.391, 8.664, 10.333], [5.946, 10.189, 0.143], [2.484, 4.337, 2.157], [4.777, 8.696, 5.787], [8.133, 10.659, 1.19], [6.756, 3.043, 4.779]], "Ta": [[2.219, 1.094, 5.591], [6.01, 2.559, 2.888], [6.587, 2.389, 6.518], [8.537, 6.889, 10.872], [6.407, 3.831, 10.557], [4.352, 10.438, 10.338], [10.214, 4.358, 10.67], [4.105, 4.668, 7.84], [3.18, 0.458, 2.576], [1.479, 4.385, 3.761], [3.625, 9.048, 7.378], [0.27, 9.407, 9.069], [0.049, 1.04, 0.691], [8.212, 7.735, 3.519], [8.166, 11.001, 3.057]]}}, "structure_relaxed_by_dft": {"cubic_cell_side_angstrom": 10.968, "positions_angstrom": {"Hf": [[9.099, 4.937, 7.436], [1.976, 8.593, 0.647], [8.469, 1.906, 8.995], [1.371, 6.386, 8.507], [2.604, 7.946, 3.63], [5.106, 6.894, 9.935], [0.071, 7.375, 5.802], [6.239, 7.233, 6.42], [3.08, 2.783, 0.302], [0.038, 10.164, 4.077], [5.238, 10.362, 4.749]], "Nb": [[4.16, 5.63, 2.112], [1.378, 3.056, 8.576], [8.887, 3.681, 3.851], [7.756, 9.844, 10.471], [8.737, 10.366, 6.58]], "O": [[8.164, 2.056, 2.982], [4.854, 2.995, 7.073], [4.865, 5.707, 6.516], [1.884, 1.472, 1.488], [8.046, 7.484, 1.622], [6.486, 2.237, 9.5], [1.952, 9.785, 8.406], [10.652, 2.972, 0.88], [9.375, 5.831, 9.365], [3.29, 10.544, 6.106], [10.316, 0.485, 2.377], [5.083, 7.854, 8.097], [9.647, 6.931, 4.428], [1.968, 1.834, 7.33], [1.422, 6.161, 4.433], [10.944, 5.701, 6.989], [0.922, 4.79, 9.846], [0.676, 10.23, 10.887], [4.545, 10.323, 8.424], [2.564, 7.007, 1.753], [3.162, 3.414, 9.313], [3.816, 9.639, 3.369], [9.22, 4.017, 5.617], [7.652, 10.876, 9.006], [1.327, 8.745, 4.96], [2.111, 3.032, 4.857], [8.296, 1.344, 7.025], [6.077, 0.601, 6.095], [6.665, 2.961, 1.239], [3.714, 8.479, 10.341], [4.588, 4.202, 0.409], [9.975, 9.159, 5.741], [5.077, 6.766, 1.026], [4.007, 1.115, 4.301], [2.405, 7.51, 7.107], [0.519, 0.437, 5.711], [5.546, 4.951, 9.051], [4.312, 1.917, 1.938], [3.195, 10.247, 0.977], [1.226, 9.065, 2.49], [7.045, 9.439, 3.824], [5.072, 4.191, 3.077], [9.593, 0.967, 10.434], [9.35, 9.281, 3.16], [10.029, 10.487, 8.072], [1.005, 7.712, 10.095], [10.275, 3.236, 8.607], [7.617, 3.544, 7.692], [6.783, 7.015, 4.521], [8.096, 5.045, 3.107], [2.141, 4.582, 7.42], [6.201, 0.571, 3.191], [3.355, 6.085, 9.13], [8.993, 0.251, 4.791], [9.84, 5.767, 0.838], [10.777, 3.877, 3.345], [6.961, 8.046, 10.092], [4.07, 6.526, 3.72], [1.29, 1.997, 10.132], [8.426, 3.545, 10.349], [3.984, 1.273, 10.438], [7.41, 9.138, 6.662], [1.705, 0.429, 3.717], [7.05, 5.663, 10.789], [7.864, 6.379, 7.118], [0.0, 7.956, 7.848], [9.362, 8.659, 10.244], [5.928, 10.213, 0.103], [2.477, 4.312, 2.118], [4.729, 8.624, 5.739], [8.12, 10.587, 1.186], [6.759, 3.024, 4.77]], "Ta": [[2.235, 1.109, 5.567], [5.98, 2.553, 2.889], [6.557, 2.378, 6.513], [8.517, 6.899, 10.803], [6.39, 3.822, 10.503], [4.318, 10.427, 10.267], [10.185, 4.346, 10.654], [4.065, 4.639, 7.795], [3.193, 0.44, 2.56], [1.51, 4.39, 3.754], [3.592, 9.001, 7.348], [0.248, 9.397, 9.057], [0.042, 1.037, 0.707], [8.183, 7.686, 3.499], [8.141, 10.96, 3.046]]}}, "run_times": ["melt and quench on the learned potential PET-MAD-S 1.6 (with VASP's single points, to correct its pressure), 6 runs (100 to 103 atoms): 8,158 to 10,498 s each on 4 vCPUs (AMD EPYC).", "r²SCAN+rVV10 relaxation in VASP, 6 runs (100 to 103 atoms): 581 to 3,991 s each on 16 vCPUs (AMD EPYC, Intel Xeon).", "r²SCAN response to a field in VASP, 4 runs (100 to 103 atoms): 1,042 to 2,178 s each on 16 vCPUs (AMD EPYC, Intel Xeon).", "r²SCAN+rVV10 force constants in VASP, 4 runs (100 to 103 atoms): 520 to 945 s each on 16 vCPUs (AMD EPYC, Intel Xeon).", "r²SCAN+rVV10 elastic constants in VASP, 6 runs (100 to 103 atoms): 823 to 2,388 s each on 16 vCPUs (AMD EPYC).", "HSE06 levels in VASP, 4 runs (100 to 103 atoms): 221 to 449 s each on 16 vCPUs (AMD EPYC).", "r²SCAN optical spectrum in VASP, 4 runs (100 to 103 atoms): 493 to 650 s each on 16 vCPUs (AMD EPYC, Intel Xeon)."]}